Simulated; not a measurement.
{"fragment": "H", "formula": "H", "covered_by": "(Cp)*, 4 in the cell, or 2.4 a nm²", "abbreviations": {"Cp": "cyclopentadienyl, C5H5"}, "face": "NiAl(110)", "about": "Part of a network of reactions for the thermal atomic layer deposition of NiAl on itself. The slab was cut from the crystal at rev-vdW-DF2's lattice (a = 2.881 Å), and is 6.2 Å thick, with its lowest 50% of atoms held and Al and Ni outermost. In rev-vdW-DF2 it had the lowest surface energy of 8 endings of 5 low-index faces that aren't polar, each in its smallest cell, at chemical potentials midway between those of the film's equilibria with its two neighbouring solids. In rev-vdW-DF2's tests of this slab with Cl, CO and an adatom, a finer k-mesh than the energies' moved an energy of adsorption by up to 0.02 eV (1.2%), a wider cell (where the site was the same) by 0.01 eV (1.1%), and more held layers by 0.04 eV (2.9%), where the percentages are of those energies' mean size.", "method": "Plane-wave PAW DFT in our DFT code. rev-vdW-DF2 made the structures and vibrations, from starts that learned potentials proposed, and r²SCAN+rVV10, optB88-vdW and RPBE are single points on those structures. optB88-vdW is close kin to rev-vdW-DF2, so their agreement shows little. RPBE has no dispersion, so it binds large fragments too weakly, to the slab and to each other. A star marks what is adsorbed. Energies are electronic, with no zero-point energy unless they say so. PET-MAD ran with D3 dispersion. The slab is Al56Ni56, with its lowest 56 atoms held, in a cell of 1.64 nm² by 22.5 Å, with a dipole correction. Its k-mesh is 2×2 shifted for structures and 3×3 for energies, which are extrapolated from a Gaussian smearing of 0.2 eV. Each energy had a search for lower electronic states. rev-vdW-DF2's also tested for a magnet, and the other methods have spin only where it found one. In a bond or a structure the slab's atoms are marked (s) and the layer's (l), and z is from the slab's highest atom under the layer alone. Atoms count as bonded within 1.22 times the sum of their covalent radii plus 0.1 Å, and hollows of different stacking aren't told apart. Wavenumbers are with the slab held still, so by the reduced mass the stretch of a bond to one of its atoms is too low, by up to about half where that atom is much the lighter. The layer is held still too, so the stretch of a heavy atom's bond to one of its light atoms can be several times too low. The layer's copies are spectators, and whatever the equation names is added to them. Every structure has that same count, which stay whole on the slab but are arranged anew, and its energy is taken against the layer alone, as its own search arranged it, which needn't be the lowest way. What is added can squeeze the spectators into the rest of a small cell, which can cost more than on a wide face at this coverage. Only a metal atom that is added, bare or in a complex, may bond to spectators, and not if one of its ligands is their like. Any other bond to one counts as another species, and so as another step. Whether such a layer would form, or last at a process's temperature, isn't tested here.", "the_layer_alone_in_rev-vdW-DF2": {"copies_by_their_bonds": {"C to 1 Al; C to 1 Al and 1 Ni; C to 1 Ni (×3)": 2, "C to 1 Al; C to 1 Ni": 2}}, "known_errors": ["Against 9 binding energies of H, O and small molecules on Ru, Rh and Ir, derived from measurements, the mean absolute error was 0.33 eV (29% of the mean size) in rev-vdW-DF2, 0.49 (43%) in r²SCAN+rVV10, 0.33 (29%) in optB88-vdW and 0.29 (25%) in RPBE. In rev-vdW-DF2, all of them were too strong. RPBE's error is mostly that of NH₃ and two alkanes, which it binds too weakly or not at all. In rev-vdW-DF2, 7 differences between them of over 0.2 eV (0.61 on average) were 25% off, and 100% had the right sign. So rev-vdW-DF2 missed our pass mark (0.2 eV and 25%, with differences under 50% off and 85% right in sign). Trends between faces are barely tested. No measured case had a halogen, a precursor or a large ligand, or was on Mo or a compound.", "That check is of clean faces. Among spectators only two values were checked, water's binding among O on Ru and CO's barrier to burning among O on Rh (with 0.44 of a layer, against the measured 0.5), and the mean absolute error was 0.18 eV (20% of the mean size) in rev-vdW-DF2, 0.33 (37%) in r²SCAN+rVV10, 0.18 (21%) in optB88-vdW and 0.27 (30%) in RPBE. These are too few for a pass.", "A lower arrangement may exist. A fragment that is no step's reactant has seldom had such a start.", "Of 161 random states and tops on covered faces, a search twice as long from another seed found one lower by over 0.1 eV for 29 (18%), by 1.12 eV at most, and only a higher one for 25. It found one for 1 of the 2 that had none.", "In 14 random cases with no spin in the narrower cells, VASP's r²SCAN+rVV10 gave the saddles' heights over their two ends within 0.008 eV of this program's on average (1.0% of their mean size), and 0.04 eV at worst."], "search": "The learned potential PET-MAD relaxed 70 starts, and then 32 changes to the lowest. Some were set aside, as it bonded to a spectator (8 starts). Another learned potential relaxed the lowest again. DFT relaxed 4 of the proposed structures.", "reaction": "0.5 H2(g) → H*", "its_energy_eV": {"covered": {"rev-vdW-DF2": -0.29, "r²SCAN+rVV10": -0.43, "optB88-vdW": -0.24, "RPBE": -0.15, "range": "0.28 eV, 101% of their mean size (0.19 eV without RPBE)", "signs": "agree"}, "clean": {"rev-vdW-DF2": -0.31, "r²SCAN+rVV10": -0.45, "optB88-vdW": -0.25, "RPBE": -0.18}}, "rise_from_the_clean_face_eV": {"rev-vdW-DF2": 0.02, "r²SCAN+rVV10": 0.02, "optB88-vdW": 0.01, "RPBE": 0.03, "range": "0.02 eV, of values near zero (0.01 eV without RPBE)", "signs": "too near zero to tell"}, "in_rev-vdW-DF2": {"bonded": "H to 1 Al and 2 Ni", "bonded_on_the_clean_face": "H to 1 Al and 2 Ni", "bonds_to_the_slab_Å": {"H1–Ni(s)": [1.7, 1.76], "H1–Al(s)": [1.92]}, "bader_charge_e": -0.46, "work_function_eV": {"the_layer_alone": 3.81, "with_it": 3.8}, "wavenumbers_cm-1": "638 824 1126", "to_the_nearest_spectators_Å": ["H1–C(l) 2.95", "H1–H(l) 3.01", "H1–H(l) 3.05"], "structure_Å": "H1 0.00 0.00 0.69; Al(s) -0.96 1.36 -0.27; Ni(s) -0.80 -1.10 -0.33; Ni(s) 1.38 0.47 -0.29; C(l) 1.77 -1.25 2.69; H(l) -1.24 -2.20 2.33; H(l) 0.08 2.64 2.23"}, "notes": ["Some of the clean face's values are from a cell of another width."], "run_times": ["a search for a fragment's layers with the learned potential PET-MAD (212 atoms): 7,617 s on 16 vCPUs (AMD EPYC).", "anneals by molecular dynamics, and relaxations with a learned potential, and not DFT (152 atoms): 133 s on one shared H100.", "relaxations with a learned potential, and not DFT, 2 runs (152 to 153 atoms): 2 to 3 s each on one shared H100.", "rev-vdW-DF2 relaxation of a slab in our DFT code, 9 runs (152 to 153 atoms): 294 to 3,028 s each on 16 vCPUs (AMD EPYC, Intel Xeon).", "rev-vdW-DF2 single point on a slab in our DFT code, with a search for lower electronic states, 4 runs (152 to 153 atoms): 60 to 1,319 s each on 16 vCPUs (AMD EPYC, Intel Xeon).", "a search for a fragment's poses with the learned potential PET-MAD (113 atoms): 78 s on 16 vCPUs (Intel Xeon).", "a search for a fragment's poses among spectators with the learned potential PET-MAD (153 atoms): 454 s on 16 vCPUs (AMD EPYC).", "r²SCAN+rVV10 single point on a slab in our DFT code, with a search for lower electronic states, 2 runs (152 to 153 atoms): 232 to 768 s each on 16 vCPUs (AMD EPYC, Intel Xeon).", "optB88-vdW single point on a slab in our DFT code, with a search for lower electronic states, 2 runs (152 to 153 atoms): 93 to 191 s each on 16 vCPUs (AMD EPYC, Intel Xeon).", "RPBE single point on a slab in our DFT code, with a search for lower electronic states, 2 runs (152 to 153 atoms): 105 to 159 s each on 16 vCPUs (Intel Xeon).", "rev-vdW-DF2 force constants of an adsorbate by finite differences in our DFT code (153 atoms): 244 s on 16 vCPUs (Intel Xeon)."]}